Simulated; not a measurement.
{"formula": "Hf2ON2", "space_group": "P1", "property": "band gap under pressure", "method": {"name": "r²SCAN, from cells of slightly less and more volume with the shape and atoms relaxed, at 0 K", "program": "dft", "known_error": "In our tests of r²SCAN on nine mostly stiff crystals without moments, the gap's dE/d ln V was on average 1.0 eV from the measured one and its dE/dP 7 meV per GPa, though a soft crystal's error per GPa can be many times that."}, "notes": ["The slopes leave out spin–orbit coupling, which can change them.", "The remaining notes are on the crystal's structure and ground state.", "The gap in r²SCAN is typically 20 to 30% too narrow, by our tests."], "caution": "Some of these results are doubtful; see the notes after them.", "values": {"gap_slope_with_pressure_meV_per_GPa": -3.5, "gap_slope_with_log_volume_eV": 0.8, "least_direct_gap_slope_with_log_volume_eV": 0.8, "hydrostatic_bulk_modulus_GPa": 226}, "structure": {"cell": {"a": 8.68, "b": 8.699, "c": 8.702, "alpha": 109.4, "beta": 109.34, "gamma": 109.38}, "sites": [["Hf", "1a", 0, 0, 0], ["Hf", "1a", 0.0036, 0.5007, 0.494], ["Hf", "1a", 0.0397, 0.7189, 0.2423], ["Hf", "1a", 0.2177, 0.1825, 0.4525], ["Hf", "1a", 0.2495, 0.4742, 0.2205], ["Hf", "1a", 0.2624, 0.9663, 0.7083], ["Hf", "1a", 0.294, 0.761, 0.9692], ["Hf", "1a", 0.476, 0.2223, 0.1853], ["Hf", "1a", 0.5005, 0.9336, 0.4255], ["Hf", "1a", 0.5063, 0.4326, 0.9249], ["Hf", "1a", 0.534, 0.7139, 0.738], ["Hf", "1a", 0.7168, 0.6862, 0.4696], ["Hf", "1a", 0.7432, 0.4668, 0.7085], ["Hf", "1a", 0.7635, 0.9787, 0.2288], ["Hf", "1a", 0.7805, 0.2615, 0.961], ["Hf", "1a", 0.9569, 0.2112, 0.6705], ["O", "1a", 0.0237, 0.2269, 0.9377], ["O", "1a", 0.0252, 0.5035, 0.7599], ["O", "1a", 0.2002, 0.9518, 0.9351], ["O", "1a", 0.2138, 0.2047, 0.7316], ["O", "1a", 0.4893, 0.4854, 0.1729], ["O", "1a", 0.5147, 0.6969, 0.9882], ["O", "1a", 0.741, 0.0038, 0.9723], ["O", "1a", 0.982, 0.7464, 0.477], ["N", "1a", 0.0125, 0.4565, 0.2463], ["N", "1a", 0.2355, 0.6893, 0.1577], ["N", "1a", 0.2657, 0.2399, 0.2521], ["N", "1a", 0.2856, 0.7319, 0.7046], ["N", "1a", 0.296, 0.9809, 0.4868], ["N", "1a", 0.4753, 0.4363, 0.6694], ["N", "1a", 0.4766, 0.7018, 0.481], ["N", "1a", 0.5204, 0.1942, 0.9482], ["N", "1a", 0.5222, 0.0109, 0.2169], ["N", "1a", 0.7103, 0.1982, 0.6795], ["N", "1a", 0.7208, 0.4272, 0.4374], ["N", "1a", 0.7683, 0.9333, 0.4506], ["N", "1a", 0.7819, 0.5153, 0.9843], ["N", "1a", 0.8014, 0.7451, 0.7474], ["N", "1a", 0.9744, 0.921, 0.1943], ["N", "1a", 0.9922, 0.2426, 0.4457]], "relaxed_in": "r²SCAN", "starting_structure": "a calculated one from the Materials Project"}, "ground_state": {"method": "r²SCAN", "program": "dft", "energy_above_hull_meV_per_atom": 0, "band_gap_eV": 2.53, "band_gap_with_spin_orbit_eV": 2.52, "magnetic_order": "none"}, "notes_on_the_results": {"notes": ["With 2% less and more volume (steps of 0.02 in ln V), and the shape and atoms relaxed, the pressure changes by +4.72 and −4.33 GPa, which is a bulk modulus of 226 GPa. Each 1% of volume changes a by 0.33%, b by 0.33% and c by 0.33%, and the angles too.", "The r²SCAN gap changes by −17 meV when squeezed and by +15 meV when stretched, so dE/d ln V is 0.80 eV and dE/dP is −3.5 meV per GPa.", "The gap stays direct, so the least direct gap has nearly the same slope.", "A slope of under 1 eV in the volume is within the method's error, so even its sign is unsure."]}, "run_times": {"this_property": ["r²SCAN relaxation in a fixed cell, 9 runs (40 atoms, 96 k-points): from 2.5 min (3 steps) to 4.3 min (5 steps) on 16 vCPUs, summing to 33 min.", "r²SCAN single point with band energies, 3 runs (40 atoms, 3×3×3 k-mesh, bands at 52 k-points): 47 to 55 s each on 16 vCPUs, summing to 2.5 min.", "Together these used 9.5 vCPU-hours."]}}